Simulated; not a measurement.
{"formula": "Mg2Cr2O7", "space_group": "P-1", "property": "electric field gradients and quadrupole couplings", "method": {"name": "r²SCAN+U (U = 1 eV on Cr)", "program": "dft", "known_error": "In our tests on 74 crystals, none a known magnet or with a U, 83 quadrupole couplings lay typically 10% from the measured ones, but small ones can be far off, and in four salts with nearly degenerate d orbitals Fe's Mössbauer splittings were mostly 1.6 to 3 times too large."}, "notes": ["The gradients are for atoms at rest. Vzz is the tensor's principal value of largest size. A coupling is the size of eQVzz/h, for the isotope's tabulated quadrupole moment Q (Stone, IAEA, INDC(NDS)-0833, 2021). A site's number counts its element's sites in the structure's order.", "The gradients are those of the magnetic state, whose order, uneven filling of the orbitals or slight distortion can give a site a gradient or an asymmetry that the structure's symmetry forbids. Where it makes a site's atoms differ, the largest is given. An NQR line leaves out the hyperfine field of that order, which would split it.", "The remaining notes are on the crystal's structure and ground state.", "r²SCAN+U can choose the wrong magnetic order, or give one to a crystal that really has none."], "caution": "Some of these results are doubtful; see the notes after them.", "structure": {"cell": {"a": 4.9, "b": 5.409, "c": 10.525, "alpha": 103.39, "beta": 101.01, "gamma": 97.87}, "sites": [["Mg", "2i", 0.0089, 0.2836, 0.0814], ["Mg", "2i", 0.0768, 0.2927, 0.588], ["Cr", "2i", 0.3403, 0.3202, 0.8789], ["Cr", "2i", 0.4654, 0.1408, 0.3544], ["O", "2i", 0.1149, 0.4623, 0.7774], ["O", "2i", 0.1725, 0.0724, 0.9269], ["O", "2i", 0.2089, 0.064, 0.4316], ["O", "2i", 0.2678, 0.6325, 0.5418], ["O", "2i", 0.2874, 0.5657, 0.0378], ["O", "2i", 0.3408, 0.2512, 0.2331], ["O", "2i", 0.4098, 0.1219, 0.7049]], "relaxed_in": "r²SCAN+U (U = 1 eV on Cr)", "starting_structure": "a guess, made by putting other elements into another crystal's structure, and relaxing or resizing it with learned potentials"}, "values": {"sites": {"Mg1": {"Vzz_1e21_V_per_m2": 1.61, "asymmetry": 0.65, "Vzz_axis": "towards a neighbouring O", "isotope": "25Mg", "quadrupole_coupling_size_MHz": 7.76, "highest_NQR_line_MHz": 2.17}, "Mg2": {"Vzz_1e21_V_per_m2": -2.45, "asymmetry": 0.27, "Vzz_axis": "towards a neighbouring O", "isotope": "25Mg", "quadrupole_coupling_size_MHz": 11.8, "highest_NQR_line_MHz": 3.48}, "Cr1": {"Vzz_1e21_V_per_m2": 3.75, "asymmetry": 0.52, "isotope": "53Cr", "quadrupole_coupling_size_MHz": 13.6, "highest_NQR_line_MHz": 7.1}, "Cr2": {"Vzz_1e21_V_per_m2": -1.61, "asymmetry": 0.62, "isotope": "53Cr", "quadrupole_coupling_size_MHz": 5.85, "highest_NQR_line_MHz": 3.11}, "O1": {"Vzz_1e21_V_per_m2": 4.68, "asymmetry": 0.72, "isotope": "17O", "quadrupole_coupling_size_MHz": 2.9, "highest_NQR_line_MHz": 0.803}, "O2": {"Vzz_1e21_V_per_m2": -5.25, "asymmetry": 0.78, "isotope": "17O", "quadrupole_coupling_size_MHz": 3.25, "highest_NQR_line_MHz": 0.891}, "O3": {"Vzz_1e21_V_per_m2": 4.9, "asymmetry": 0.54, "isotope": "17O", "quadrupole_coupling_size_MHz": 3.04, "highest_NQR_line_MHz": 0.867}, "O4": {"Vzz_1e21_V_per_m2": 4.59, "asymmetry": 0.35, "isotope": "17O", "quadrupole_coupling_size_MHz": 2.84, "highest_NQR_line_MHz": 0.832}, "O5": {"Vzz_1e21_V_per_m2": -3.12, "asymmetry": 0.91, "isotope": "17O", "quadrupole_coupling_size_MHz": 1.93, "highest_NQR_line_MHz": 0.52}, "O6": {"Vzz_1e21_V_per_m2": 2.25, "asymmetry": 0.89, "isotope": "17O", "quadrupole_coupling_size_MHz": 1.39, "highest_NQR_line_MHz": 0.375}, "O7": {"Vzz_1e21_V_per_m2": 4.55, "asymmetry": 0.35, "isotope": "17O", "quadrupole_coupling_size_MHz": 2.82, "highest_NQR_line_MHz": 0.826}}}, "ground_state": {"method": "r²SCAN+U", "program": "dft", "energy_above_hull_meV_per_atom": 47, "magnetic_order": "ferromagnetic", "kind_of_order_is_decided_in_this_method": false}, "notes_on_the_results": {"notes": ["Where the asymmetry is near 1, Vzz's sign and axis say little.", "The remaining notes are on the crystal's structure and ground state.", "The magnetic order is undecided, since the lowest states are too close to rank with confidence.", "The gap depends on the order: in r²SCAN+U and on the same k-points, another state, with opposed spins and no net moment, has a gap that is 0.06 eV wider.", "The electrons with a U may settle in several states, and this is the lowest that a search found in this cell.", "In our tests on oxides of tetravalent or pentavalent Cr, so narrow a gap in r²SCAN with a U was typically a quarter of HSE06's. So it may be several times too narrow, though the only one that we could set against measurement was too wide."]}, "run_times": {"this_property": ["r²SCAN+U single point with electric field gradients (22 atoms, 168 k-points, spin-polarised): 47 s on 16 vCPUs (AMD EPYC)."]}}